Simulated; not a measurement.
{"film": "amorphous Ga–Zn oxide (Ga:Zn = 1:2)", "defect": "one added H", "method": "Plane-wave PAW DFT in VASP 6.6.1, with the potentials In_d, Ga_d_GW, Zn, O and H, at 450 eV, in a periodic amorphous cell of about 72 metal atoms, made self-consistent at the one k-point (¼, ¼, ¼). Each run begins with a rough one in PBEsol, which in a charged cell gives a BRMIX warning, as it starts from neutral atoms. Every run is a single point at a structure that r²SCAN relaxed in our DFT code, in a cell that a learned potential had quenched. A defect's structure is a minimum from a search about one site. It needn't be the lowest there, nor its charge the stable one. The cell has one defect for about 100 O, and a uniform background cancels any charge. Its O are matched to the perfect film's by the least movement, which also names any vacant site, and a distance from the defect is from the nearest of that site and its H. r²SCAN and LAK are meta-GGAs, and HSE06 is a screened hybrid. A quadrupole coupling, as NMR sees it, is C_Q = eQV_zz/h, where V_zz is the largest principal value in size of the electric field gradient at the nucleus, with the atoms at rest and no spin. η is that tensor's asymmetry, from 0 to 1, and near 1 the sign of C_Q means little. Q is 2.85783 for ²H, −25.58 for ¹⁷O, 772 for ¹¹⁵In, 107 for ⁷¹Ga and 122 for ⁶⁷Zn, in mb (Pyykkö, Mol. Phys. 116, 1328, 2018), the last good to 8%. The cores are frozen, so their polarisation is left out. The atoms described are any H, any hydroxyl's O, the nearest metal to any H on metal and, where electrons are trapped, the nearby metal or pair of metals whose spheres gain most s electrons in r²SCAN. Beside an H, those must also match the metals that hold the electrons in our DFT code. If that leaves no O or no metal, the most changed one is added, which is that within 4 Å whose 1s level the defect moves most, up or down. In, Ga and Zn count as bonded to O within 2.65, 2.35 and 2.5 Å, and to H within 2.45, 2.2 and 2.25, and H to O within 1.3.", "film's_making": "The film is modelled by 7 cubic, periodic and stoichiometric cells of 156 atoms, with no surface and no hydrogen of their own. A learned potential cooled each from a melt, at 30 K/ps from 1,900 to 700 K, at no pressure. Most compositions were cooled more slowly, but those like this one then tend to crystallise. 1 more of this film's cells was dropped for beginning to crystallise. r²SCAN relaxed the cells to zero pressure, though a cube keeps a shear stress of about 1 GPa, and aged them: it put a vacancy (neutral, and +2) or a proton at each O, or a hydride beside each metal atom, relaxed, undid that and relaxed again, and kept any form that was over 0.04 eV lower with no O–O or metal–metal bond. A wider search can still find lower ones. A sputtered or ALD film isn't made so, and its structure may differ.", "known_errors": "Against PySCF's r²SCAN with all electrons in 11 small molecules, the gradients at In, Ga and Zn were on average 10 to 12% too small with the usual potentials, and 2 to 4% with semicore ones, which free the next s and p shells. With either they were about 4% too small at O, and 3% too large at H. In four cells of amorphous InGaZnO₄, semicore potentials raised In's by 10%, Ga's by 9% and Zn's by 4%. No value here is corrected for that. In five defects' cells with the usual potentials, a cutoff of 600 eV or four k-points moved an element's in r²SCAN by under 1% on average. No larger cell was tried, and no second code has repeated a film.", "lab_check": "Against seven measured couplings of Zn, Ga and O in crystalline oxides and hydroxides, r²SCAN's median miss was 20%, which misses our bar of 15%, LAK's 20% and HSE06's 18%. r²SCAN's were 20 to 26% too small at three Ga, 43% at the one Zn, and up to 17% too large at three O. With semicore potentials, which we tried afterwards, its median miss was 18%. We found none at In or H, or in a film.", "series": "Quadrupole couplings: added H atoms in amorphous Ga–Zn oxide (Ga:Zn = 1:2)", "cell": {"name": "cell 7, site 137", "atoms_with_no_defect": "Ga24 Zn48 O84", "side_Å": 12.62, "film's_density_g/cm³": 5.14}, "charge": "−1", "hydrogen_is": "H on metal", "atoms_within_4_Å_of_the_defect_or_described_below,_by_their_numbers_in_this_cell,_xyz_in_Å": "H 156: 0.00 0.00 0.00; Zn 60: 0.75 1.41 -0.70; Zn 33: -1.11 0.19 1.39; Zn 28: -0.08 -1.60 -1.02; O 79: -1.73 -0.70 -1.73; O 153: 1.72 -1.81 0.53; Zn 67: 2.07 -0.16 1.53; O 137: 0.37 -0.18 2.63; O 132: 0.57 0.92 -2.58; O 73: 2.57 1.34 0.23; O 143: -2.46 -1.17 1.11; O 129: 0.27 2.92 0.43; O 77: -2.16 1.79 1.35; Zn 24: -3.19 -0.42 -0.54; Ga 13: -1.20 0.41 -3.05; O 155: 1.16 -1.99 -2.48; O 115: -0.79 -3.36 -0.74; Ga 4: 1.79 -0.39 -3.11; Zn 45: -1.85 -2.98 0.93; Zn 34: 3.19 -1.62 -0.75; Zn 66: -0.80 2.98 2.12; O 117: 3.27 -0.15 -2.05; O 124: -0.37 -3.15 2.23; Ga 22: 1.37 -3.31 1.51; Zn 46: 2.13 3.11 1.13", "about_this_form": ["This form came from a search for H on metal, which usually isn't the lowest at this charge: in r²SCAN a hydroxyl beside a metal–metal bond is often lower."], "nuclei": [{"nucleus": "²H of atom 156", "is": "an H on metal", "neighbours_(and_how_many_O_each_metal_has)": "Zn at 1.75 Å (3 O), Zn at 1.79 Å (3 O), Zn at 1.90 Å (4 O); nearest O at 2.54 and 2.55 Å", "C_Q_MHz": {"r²SCAN": -0.039, "LAK": -0.039, "HSE06": -0.042}, "η": {"r²SCAN": 0.54, "LAK": 0.55, "HSE06": 0.52}}, {"nucleus": "¹⁷O of atom 153", "is": "the most changed O within 4 Å", "neighbours_(and_how_many_O_each_metal_has)": "Ga at 1.83 Å (4 O), Zn at 1.95 Å (4 O), Zn at 1.96 Å (4 O), Zn at 2.38 Å (4 O)", "from_the_defect_Å": 2.55, "in_the_perfect_film": "Ga at 1.87 Å (4 O), Zn at 1.99 Å (4 O), Zn at 2.00 Å (4 O), Zn at 2.13 Å (4 O)", "moved_from_there_Å": 0.15, "in_the_perfect_film_in_r²SCAN": {"C_Q_MHz": -3.15, "η": 0.73}, "C_Q_MHz": {"r²SCAN": -3.8, "LAK": -3.62, "HSE06": -3.97}, "η": {"r²SCAN": 0.53, "LAK": 0.53, "HSE06": 0.5}}, {"nucleus": "⁶⁷Zn of atom 60", "is": "the nearest metal to an H on metal", "neighbours": "O at 1.95, 1.95 and 2.05 Å; H at 1.75 Å; nearest metal Zn at 2.86 Å", "from_the_defect_Å": 1.75, "in_the_perfect_film": "O at 1.96, 2.03, 2.09, 2.19 and 2.42 Å; nearest metal Zn at 2.79 Å", "moved_from_there_Å": 1.35, "in_the_perfect_film_in_r²SCAN": {"C_Q_MHz": -13.9, "η": 0.8}, "C_Q_MHz": {"r²SCAN": -21.5, "LAK": -21.5, "HSE06": -22.3}, "η": {"r²SCAN": 0.11, "LAK": 0.1, "HSE06": 0.1}}], "other_atoms_within_4_Å": {"columns": "the atom (and its neighbours), its distance from the defect in Å, C_Q in MHz in the perfect film in r²SCAN, the same here in r²SCAN, LAK and HSE06, and η here in r²SCAN", "rows": ["Zn 33 (3 O and 1 H, was 3 O) 1.79 51.0 22.0 22.2 22.3 0.49", "Zn 28 (4 O and 1 H, was 4 O) 1.90 17.8 14.3 14.6 14.7 0.37", "O 79 (GaZn2) 2.55 4.91 4.65 4.38 4.76 0.33", "Zn 67 (4 O) 2.58 20.1 -17.6 -17.7 -18.0 0.90", "O 137 (Zn4) 2.66 3.18 2.57 2.47 2.64 0.56", "O 132 (Ga2Zn) 2.80 5.25 4.77 4.53 4.87 0.25", "O 73 (GaZn3) 2.91 3.85 -2.71 -2.60 -2.80 0.34", "O 143 (Zn4) 2.95 1.87 2.05 1.95 2.10 0.34", "O 129 (Zn4) 2.97 5.23 3.66 3.56 3.69 0.47", "O 77 (GaZn2) 3.11 -5.25 -4.92 -4.71 -5.11 0.81", "Zn 24 (4 O) 3.26 27.1 20.6 20.9 20.9 0.41", "Ga 13 (4 O) 3.30 -14.3 -16.8 -16.9 -17.6 0.52", "O 155 (GaZn2) 3.39 4.16 4.00 3.76 4.14 0.63", "O 115 (Zn4) 3.53 -2.35 -2.70 -2.57 -2.80 0.64", "Ga 4 (4 O) 3.61 4.6 -3.9 -3.9 -3.9 0.85", "Zn 45 (4 O) 3.63 20.8 -19.6 -19.9 -20.3 0.98", "Zn 34 (4 O) 3.65 21.1 23.6 24.0 24.1 0.38", "Zn 66 (4 O) 3.74 -14.9 -17.5 -17.7 -18.2 0.92", "O 117 (Ga2Zn) 3.86 4.52 4.71 4.37 4.84 0.40", "O 124 (GaZn3) 3.88 -2.65 -2.63 -2.50 -2.76 0.48", "Ga 22 (4 O) 3.89 11.3 11.7 11.8 12.2 0.92", "Zn 46 (4 O) 3.94 25.6 26.5 27.0 26.8 0.15"]}, "run_times": ["r²SCAN ground state, with core levels and field gradients, in VASP, 2 runs (156 to 157 atoms): 380 to 470 s each on 16 vCPUs (AMD EPYC).", "LAK ground state, with core levels and field gradients, in VASP (157 atoms): 330 s on 16 vCPUs (AMD EPYC).", "HSE06 ground state, with core levels and field gradients, in VASP (157 atoms): 1,886 s on 16 vCPUs (Intel Xeon)."]}